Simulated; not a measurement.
{"formula": "VFe2Co", "space_group": "Fm-3m", "property": "magnetic ground state among collinear orders", "method": {"name": "r²SCAN", "program": "dft", "known_error": "On metals of V to Ni other than oxides and halides in our tests, it told rightly whether a magnet has a net moment or is an antiferromagnet in 82 of 96, made strong magnets' net moments 14% too large on average, and gave moments to 13 of 22 that have no magnetic order. Its competing phases and elements may have used any of our builds. Put on one zero, their energies agreed within 0.13 meV per atom in nine of ten, but about one magnetic run in fifty ended in another state."}, "notes": ["The moments are spins alone, and a site's is that within a sphere whose radius is about 0.4 of its atom's shortest bond.", "The polarisation is averaged over about 0.1 eV.", "Moments that are too large can reverse the polarisation's sign, as they do in iron.", "r²SCAN puts the magnetic metals Cr, Fe and Co too low in energy beside many of their compounds, so one that has been made can seem unstable, most of all where that element is among its competing phases.", "In our tests r²SCAN made most magnetic metals' net moments too large, a few by over half. A weak moment can be several times too large, and even a large one may not be real."], "caution": "Some of these results are doubtful; see the notes after them.", "values": {"magnetic_order": "ferrimagnetic", "kind_of_order_is_decided_in_this_method": true, "net_moment_μB_per_formula_unit": 5.63, "magnetisation_T": 1.36, "site_moments_μB": {"V": -1.49, "Fe": 2.87, "Co": 1.94}, "spin_polarisation_at_fermi_level_percent": 25, "list_of_orders": [{"order": "the ground state's order (spins opposed in all of the Fe–V pairs at 2.50 Å, none of the Co–Fe pairs at 2.50 Å and all of the Co–V pairs at 2.89 Å)", "energy_meV_per_magnetic_atom": 0}, {"order": "spins opposed in 3/4 of the Fe–V pairs at 2.50 Å, half of the Co–Fe pairs at 2.50 Å and half of the Co–V pairs at 2.89 Å (1.0 μB on V)", "energy_meV_per_magnetic_atom": 271}, {"order": "spins opposed in half of the Co–Fe pairs at 2.50 Å (no moment on V and 1.5 μB on Co)", "energy_meV_per_magnetic_atom": 288}]}, "structure": {"cell": {"a": 5.781}, "sites": [["V", "4a", 0, 0, 0], ["Fe", "8c", 0.25, 0.25, 0.25], ["Co", "4b", 0.5, 0.5, 0.5]], "relaxed_in": "r²SCAN", "starting_structure": "a calculated one from the Alexandria database"}, "ground_state": {"method": "r²SCAN", "program": "dft", "energy_above_hull_meV_per_atom": 43}, "notes_on_the_results": {"notes": ["By their coarse meshes of k-points, the list's energies can be several meV off.", "Spins are opposed in all of the Fe–V pairs at 2.50 Å and in all of the Co–V pairs at 2.89 Å.", "This is the lowest state found from 12 collinear starts. The list's distances and energies, per V or Fe or Co atom, are from rougher runs with fewer k-points, on the structure relaxed from parallel spins. Some spins of a parallel start turned over by themselves, so there is no relaxed parallel state to compare with. The list leaves out further states, from +342 up."]}}